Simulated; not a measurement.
{"series": "Loss of Br from NbBrₙ as a radical, in the gas", "what_changes": "the number of ligands, n", "about": "These values are gathered from the members' own records, and the series may have further members that aren't given here. A pair of members is compared in the methods that have both. The methods disagree on it if two put it in opposite orders, each by more than any stated margin, and it's otherwise too close to tell if one is within that margin. Signs are counted likewise. A percentage is null where the mean size is within the margin. Agreement between methods doesn't show that they're right.", "quantities": [{"quantity": "the reaction's enthalpy at 298 K, in kJ/mol", "methods_and_checks": ["Single points, in Gaussian bases, on PBE0-D3(BJ) structures, with shared vibrational and spin–orbit terms. CCSD(T) is in a triple-zeta basis, with MP2's correction to quadruple zeta. A member may never have been made. The check that follows covers only the members that are marked as within it. On 30 measured transition metals' bond enthalpies (nearly all to F, Cl or methyl, and none of them to Zr or Hf), ωB97M-V is off by a mean of 18 kJ/mol (4.8%), and passes the marks that were set beforehand."], "members": [{"member": "NbBr5", "note": "ωB97M-V's reaction energy is 27 kJ/mol below CCSD(T)'s 224 (both electronic), so the main value is unsure.", "ωB97M-V": 180.8, "PBE0-D3(BJ)": 210.6, "r²SCAN-D4": 229.9, "ωB97M(2)": 212.9, "CCSD(T)": 207.6}, {"member": "NbBr4", "ωB97M-V": 321.0, "PBE0-D3(BJ)": 340.1, "r²SCAN-D4": 352.1, "ωB97M(2)": 340.8, "CCSD(T)": 336.5}, {"member": "NbBr3", "ωB97M-V": 345.9, "PBE0-D3(BJ)": 354.6, "r²SCAN-D4": 363.8, "ωB97M(2)": 353.0, "CCSD(T)": 350.4}, {"member": "NbBr2", "ωB97M-V": 412.2, "PBE0-D3(BJ)": 417.6, "r²SCAN-D4": 421.8, "ωB97M(2)": 437.2, "CCSD(T)": 436.6}, {"member": "NbBr", "note": "Nb has a degenerate ground state, whose spin–orbit lowering (about 8 kJ/mol to first order) is treated only roughly, and may be missed in part or wholly. Every method shares that error.", "ωB97M-V": 365.7, "PBE0-D3(BJ)": 368.5, "r²SCAN-D4": 373.2, "ωB97M(2)": 379.1, "CCSD(T)": 374.7}], "agreement": {"margin": 4.0, "all methods": {"on_each_member's_sign": {"agree": 5, "disagree": 0}, "on_each_pair's_order": {"agree": 10, "disagree": 0}}, "PBE0-D3(BJ) against ωB97M-V": {"on_each_member's_sign": {"agree": 5, "disagree": 0}, "on_each_pair's_order": {"agree": 10, "disagree": 0}, "mean_difference": 13.2, "mean_absolute_difference_as_percent_of_the_mean_size": 4.0, "mean_absolute_difference_in_changes_between_members_as_percent_of_their_mean_size": 13.3}, "r²SCAN-D4 against ωB97M-V": {"on_each_member's_sign": {"agree": 5, "disagree": 0}, "on_each_pair's_order": {"agree": 10, "disagree": 0}, "mean_difference": 23.0, "mean_absolute_difference_as_percent_of_the_mean_size": 7.1, "mean_absolute_difference_in_changes_between_members_as_percent_of_their_mean_size": 20.6}, "ωB97M(2) against ωB97M-V": {"on_each_member's_sign": {"agree": 5, "disagree": 0}, "on_each_pair's_order": {"agree": 10, "disagree": 0}, "mean_difference": 19.5, "mean_absolute_difference_as_percent_of_the_mean_size": 6.0, "mean_absolute_difference_in_changes_between_members_as_percent_of_their_mean_size": 12.1}, "CCSD(T) against ωB97M-V": {"on_each_member's_sign": {"agree": 5, "disagree": 0}, "on_each_pair's_order": {"agree": 10, "disagree": 0}, "mean_difference": 16.0, "mean_absolute_difference_as_percent_of_the_mean_size": 4.9, "mean_absolute_difference_in_changes_between_members_as_percent_of_their_mean_size": 11.8}}}, {"quantity": "the length of the bond that breaks, in Å", "methods_and_checks": ["Relaxed in PBE0-D3(BJ), in the DFT code. On 33 measured gas-phase bond lengths, PBE0-D3(BJ) is off by a mean of 0.009 Å (0.5%), and passes the marks that were set beforehand."], "members": [{"member": "NbBr5", "PBE0-D3(BJ)": 2.469}, {"member": "NbBr4", "PBE0-D3(BJ)": 2.41}, {"member": "NbBr3", "PBE0-D3(BJ)": 2.427}, {"member": "NbBr2", "PBE0-D3(BJ)": 2.436}, {"member": "NbBr", "PBE0-D3(BJ)": 2.437}]}]}